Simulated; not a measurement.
{"step": "CH2CHCH* → CHCHCH* + H*", "face": "θ-CuAl₂(001)", "about": "Part of a network of reactions for the thermal atomic layer deposition of CuAl2 on itself. The slab was cut from the crystal at rev-vdW-DF2's lattice (a = 6.044, c = 4.870 Å), and is 7.1 Å thick, with its lowest 55% of atoms held and Al outermost. In rev-vdW-DF2 it had the lowest surface energy of 29 endings of 9 low-index faces that aren't polar, each in its smallest cell, at chemical potentials midway between those of the film's equilibria with its two neighbouring solids. In rev-vdW-DF2's tests of this slab with Cl, CO and an adatom, a finer k-mesh than the energies' moved an energy of adsorption by up to 0.07 eV (5.8%), a wider cell (where the site was the same) by 0.02 eV (1.8%), and more held layers by 0.10 eV (8.0%), where the percentages are of those energies' mean size. The film is taken to be this form of the crystal, though it may grow in another, or be amorphous.", "method": "Plane-wave PAW DFT in our DFT code. rev-vdW-DF2 made the structures and vibrations, from starts that learned potentials proposed, and r²SCAN+rVV10, optB88-vdW and RPBE are single points on those structures. optB88-vdW is close kin to rev-vdW-DF2, so their agreement shows little, and RPBE has no dispersion, so it binds large fragments too weakly. A star marks what is adsorbed. Each fragment is alone in its cell on a clean face, where a film that grows is crowded and rough. Energies are electronic, with no zero-point energy unless they say so. The slab is Al64Cu24, with its lowest 48 atoms held, in a cell of 1.46 nm² by 25 Å, with a dipole correction. Its k-mesh is 3×3 for structures and 3×3 for energies, which are extrapolated from a Gaussian smearing of 0.2 eV. Each energy had a search for lower electronic states. rev-vdW-DF2's also tested for a magnet, and the other methods have spin only where it found one. Wavenumbers are with the slab held still, so by the reduced mass the stretch of a bond to one of its atoms is too low, by up to about half where that atom is much the lighter. Reactants and products are each at their lowest found, and apart, from runs that aren't among those timed here. Atoms count as bonded within 1.22 times the sum of their covalent radii plus 0.1 Å, and hollows of different stacking aren't told apart.", "search": "The learned potential PET-MAD began 18 scans and 40 guesses with the bonds half made, and refined the lowest, which it also tried at 24 other places. Another learned potential climbed from 32 copies of the lowest tops. DFT tried 4 of the lowest paths, and a lower one may exist. Moves between sites and conformers are taken to be faster than the step. One calculator jumped between all these structures, which is the likely cause of any warning on its trajectory's energy.", "known_errors": ["Against 15 barriers of small molecules on Ru, Rh, Ir and NiAl, derived from measurements (three are those of functionals that match molecular beams, one of them RPBE), the mean absolute error was 0.41 eV (46% of the mean size) in rev-vdW-DF2, 0.50 (55%) in r²SCAN+rVV10, 0.35 (39%) in optB88-vdW and 0.16 (18%) in RPBE. On average rev-vdW-DF2 put the 7 from the gas 0.56 eV (77%) too low, the 5 splittings on the surface 0.29 eV (31%) too low and the 3 recombinations 0.28 eV (22%) too high. In rev-vdW-DF2, 29 differences between them of over 0.2 eV (0.87 on average) were 58% off, and 86% had the right sign. So rev-vdW-DF2 missed our pass mark (0.2 eV and 25%, with differences under 50% off and 85% right in sign). RPBE met it. Trends between faces are barely tested. No measured case had a halogen, a precursor or a large ligand, or was on Mo or a silicide.", "A random 162 steps were searched again on PET-MAD alone, about three times as hard and from another seed. In rev-vdW-DF2 its top was over 0.1 eV lower (about 14% of a typical barrier) in 24, and that much higher in 11. Only 10 of the lower ones were converged saddles that lead to the products, and those were at most 0.5 eV lower.", "As a test of the program alone, VASP made r²SCAN+rVV10 single points on the same structures for 1099 steps of smaller fragments without spin. Its barriers differed from our DFT code's by a mean 0.004 eV (0.6% of their mean size), and by at most 0.03."], "outcome": "The top is a saddle that was converged on DFT's forces, with a negative curvature along its mode. DFT relaxations from its two sides gave the structures before and after it. Those could stop at 0.05 eV/Å, so either may be a shelf and no true minimum.", "top_above_the_reactants_eV": {"rev-vdW-DF2": 1.11, "r²SCAN+rVV10": 1.36, "optB88-vdW": 1.02, "RPBE": 1.11, "range": "0.34 eV, 30% of their mean size (0.34 eV without RPBE)"}, "reaction_energy_eV": {"rev-vdW-DF2": 0.29, "r²SCAN+rVV10": 0.5, "optB88-vdW": 0.14, "RPBE": 0.27, "range": "0.36 eV, 120% of their mean size (0.36 eV without RPBE)", "signs": "agree"}, "rates": {"about": "By transition-state theory, at kT/h over the highest in free energy of the top and the two sides, with no tunnelling, diffusion or count of equivalent paths. Where two fragments meet, a constant is per site, and is to be multiplied by both coverages. The adsorbate's atoms vibrate harmonically on a rigid slab, with imaginary modes and those under 50 cm⁻¹ raised to that, which understates the entropy of what is loosely bound.", "°C": [200, 300, 400], "forward": {"rev-vdW-DF2_zero_point_change_to_the_top_eV": -0.19, "rev-vdW-DF2_prefactor_over_the_top_at_300_°C_per_s": "4.8e+12", "log10_rate_constant_per_s": {"rev-vdW-DF2": [2.8, 4.6, 5.9], "r²SCAN+rVV10": [0.1, 2.3, 3.9], "optB88-vdW": [3.7, 5.3, 6.5], "RPBE": [2.8, 4.5, 5.8], "range": [3.6, 3.0, 2.6], "range_without_RPBE": [3.6, 3.0, 2.6]}}, "backward": {"rev-vdW-DF2_zero_point_change_to_the_top_eV": -0.05, "rev-vdW-DF2_prefactor_over_the_top_at_300_°C_per_s": "5.1e+12", "log10_rate_constant_per_s": {"rev-vdW-DF2": [4.5, 6.0, 7.0], "r²SCAN+rVV10": [4.0, 5.6, 6.6], "optB88-vdW": [3.8, 5.3, 6.5], "RPBE": [4.3, 5.8, 6.8], "range": [0.7, 0.7, 0.5], "range_without_RPBE": [0.7, 0.7, 0.5]}}}, "in_rev-vdW-DF2": {"apart": {"CH2CHCH*": "C to 2 Al; C to 1 Al", "CHCHCH*": "C to 2 Al (×2)", "H*": "H to 1 Al"}, "along_the_path": {"before": {"eV_against_the_top_on_the_structures_mesh": -0.89, "parting_C5–H7_Å": 1.1, "bonded": "C to 2 Al; C to 1 Al"}, "top": {"eV_against_the_top_on_the_structures_mesh": 0.0, "parting_C5–H7_Å": 1.65, "bonded": "C to 2 Al; C to 1 Al; H to 1 Al"}, "after": {"eV_against_the_top_on_the_structures_mesh": -0.39, "parting_C5–H7_Å": 2.88, "bonded": "C to 2 Al; C to 1 Al; H to 1 Al"}}, "at_the_top": {"bonds_to_the_slab_Å": {"C1–Al(s)": [2.05, 2.08], "C5–Al(s)": [1.98], "H7–Al(s)": [1.75]}, "own_bonds_Å": {"C1–H2": 1.11, "C1–C3": 1.44, "C3–H4": 1.1, "C3–C5": 1.39, "C5–H6": 1.1}, "bader_charge_e": -2.32, "bader_charges_e": {"C1": -1.18, "H2": 0.0, "C3": -0.02, "H4": 0.01, "C5": -0.69, "H6": 0.02, "H7": -0.46}, "work_function_eV": {"clean": 4.06, "with_it": 4.07}, "largest_move_of_a_slab_atom_Å": 0.72, "wavenumbers_cm-1": "907i 175 188 305 339 381 448 563 657 764 808 880 995 1059 1072 1216 1279 1430 2923 2977 3013", "structure_Å": "C1 0.00 0.00 1.76; H2 -0.21 -0.95 2.30; C3 0.21 1.12 2.64; H4 0.15 0.94 3.72; C5 0.36 2.42 2.17; H6 0.47 3.21 2.91; H7 -1.16 2.81 1.65; Al(s) -1.40 0.08 0.27; Al(s) 1.43 -0.50 0.35; Al(s) 1.05 2.75 0.34; Al(s) -2.19 3.30 0.32"}}, "run_times": ["a search for a fragment's poses with the learned potential PET-MAD (95 atoms): 534 s on 16 vCPUs (AMD EPYC).", "a search for a step's saddles with the learned potential PET-MAD (95 atoms): 988 s on 16 vCPUs (Intel Xeon).", "rev-vdW-DF2 search for a saddle and its ends in our DFT code, with the learned potential PET-MAD choosing the steps, 2 runs (95 atoms): 517 to 3,342 s each on 16 vCPUs (AMD EPYC, Intel Xeon).", "rev-vdW-DF2 relaxation of a slab in our DFT code (88 atoms): 45 s on 16 vCPUs (AMD EPYC).", "rev-vdW-DF2 single point on a slab in our DFT code, with a search for lower electronic states, 3 runs (88 to 95 atoms): 29 to 243 s each on 16 vCPUs (AMD EPYC).", "r²SCAN+rVV10 single point on a slab in our DFT code, with a search for lower electronic states, 2 runs (88 to 95 atoms): 112 to 124 s each on 16 vCPUs (AMD EPYC).", "optB88-vdW single point on a slab in our DFT code, with a search for lower electronic states, 2 runs (88 to 95 atoms): 32 to 54 s each on 16 vCPUs (AMD EPYC).", "RPBE single point on a slab in our DFT code, with a search for lower electronic states, 2 runs (88 to 95 atoms): 34 to 35 s each on 16 vCPUs (AMD EPYC).", "searches for saddles and their ends with a learned potential, and not DFT (95 atoms): 6 s on one shared H100.", "rev-vdW-DF2 force constants of an adsorbate by finite differences in our DFT code, 2 runs (95 atoms): 374 to 500 s each on 16 vCPUs (AMD EPYC)."]}